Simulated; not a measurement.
{"formula": "RbSr2NpO6", "space_group": "P2_1/c", "property": "refractive index and optical absorption", "method": {"name": "r²SCAN with spin–orbit coupling, by independent particles, with the shift that would give HSE06's gap without the coupling, and without excitons, local fields or phonons", "program": "dft", "known_error": "In our tests it missed 15 measured gaps of compounds of Tl, Pb or Bi by 0.4 eV on average, mostly too low, and eight refractive indices were 4% too high."}, "notes": ["Each transition is smeared by 0.1 eV, which limits how well an onset is placed.", "The remaining notes are on the crystal's structure and ground state.", "Where empty 5f levels set the gap, that in r²SCAN can be far narrower than a hybrid functional's, and we haven't tested it against measurement.", "With spin–orbit coupling a gap in r²SCAN is usually too narrow, so it needn't be nearer the real one than the gap without."], "caution": "Some of these results are doubtful; see the notes after them.", "structure": {"cell": {"a": 6.039, "b": 6.48, "c": 10.757, "beta": 123.39}, "sites": [["Rb", "2a", 0, 0, 0], ["Sr", "4e", 0.2148, 0.0186, 0.7204], ["Np", "2d", 0.5, 0, 0.5], ["O", "4e", 0.2018, 0.1481, 0.4886], ["O", "4e", 0.2208, 0.7118, 0.8621], ["O", "4e", 0.4552, 0.1508, 0.3222]], "relaxed_in": "r²SCAN", "starting_structure": "a calculated one from the Alexandria database"}, "values": {"refractive_index_at_long_wavelengths": 1.89, "electronic_permittivity": 3.58, "refractive_index_at_589_nm": 1.95, "refractive_index_at_589_nm_by_polarisation": {"along b": 1.93, "nearly perpendicular to the ab plane": 1.94, "at 9° from a": 1.97}, "birefringence_at_long_wavelengths": 0.036, "birefringence_at_589_nm": 0.038, "abbe_number": 20, "onset_of_direct_absorption_at_1_per_μm_eV": 2.93, "onset_above_band_gap_eV": 0.09, "onset_of_direct_absorption_at_10_per_μm_eV": 4.59, "direct_absorption_at_589_nm_per_μm": 0, "efficiency_of_an_ideal_solar_cell_0.5_μm_thick_by_direct_absorption_percent": 4.6}, "ground_state": {"method": "r²SCAN", "program": "dft", "energy_above_hull_meV_per_atom": 27, "magnetic_order": "none"}, "notes_on_the_results": {"notes": ["Every transition is moved up by 1.75 eV, which without the coupling would make the least direct gap 3.22 eV, as in HSE06. The coupling narrows r²SCAN's least direct gap by 0.35 eV, to 1.11 eV, which the shift makes 2.86 eV. It narrows r²SCAN's band gap by 0.35 eV, and the same change turns the 3.19 eV in HSE06 into 2.84 eV.", "The polarisations' onsets lie close together: their spread, from where one reaches 1 per μm to where all do, is 0.01 eV.", "Up to 10 eV, the mean ε₂, smoothed by 0.1 eV, has peaks of 3.3 at 4.9 eV, 1.6 at 6.2 eV, 6.3 at 7.6 eV and 3.8 at 9.1 eV.", "Sunlight (AM1.5G) offers 2.8 mA/cm² above the band gap of 2.84 eV, of which a film 500 nm thick on a mirror, with no reflection at its front, absorbs 2.0. With only the radiative loss of a perfect absorber with that gap, a film's efficiency would be 4.6%. That is as uncertain as the absorption near the edge.", "Without the coupling, by the same functional and shift, absorption would reach 1 per μm at 3.42 eV, which is 0.23 eV above its band gap of 3.19 eV; the index at 589 nm would be 1.95; the Abbe number would be 22.8; a film's efficiency would be 1.4%.", "With an empty 5f shell, the real absorption can begin far under HSE06's gap. UO₃'s begins about 1 eV under it (Wei et al., Chem. Sci. 16, 6744, 2025), and uranyl salts absorb from 2.5 eV (Skrodzki et al., Sci. Rep. 8, 11629, 2018), though our HSE06 gives UO₂F₂ a gap of 5.0 eV. The shift exceeds the unshifted direct gap with the coupling, so the strength of the absorption near the edge is uncertain. r²SCAN misplaces the f levels of Np, so the transitions from or to them are unreliable."]}, "run_times": {"this_property": ["r²SCAN single point (20 atoms, 24 k-points): 20 s on 4 vCPUs (Intel Xeon).", "HSE06 single point with band energies (20 atoms, 54 k-points, bands at 6 k-points): 6.1 min on 16 vCPUs (Intel Xeon).", "r²SCAN+SOC single point with band energies (20 atoms, 24 k-points, with a search for the band edges over many further k-points): 3.9 min on 16 vCPUs (AMD EPYC).", "r²SCAN+SOC single point with independent-particle optics (20 atoms, 96 k-points, 768-point k-mesh for the optics, 230 empty bands): 58 min on 32 vCPUs (Intel Xeon).", "r²SCAN single point with independent-particle optics (20 atoms, 96 k-points, 768-point k-mesh for the optics, 115 empty bands): 5.7 min on 16 vCPUs (Intel Xeon).", "r²SCAN single point with independent-particle optics (20 atoms, 60 k-points, 115 empty bands, k·p interpolation between the k-points): 19 min on 4 vCPUs (Intel Xeon).", "Together these used 36 vCPU-hours."]}}